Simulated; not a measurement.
{"subject": "Diffusion of one H adatom on Pd(100)", "series": ["Adatoms on Pd(100), in which the adatom changes", "H adatoms on metals' fcc (100) faces, in which the substrate's metal changes"], "substrate": "The cell has Pd₈₀ and one adatom, in 10.96 × 10.96 Å at 90°, and is 23.2 Å high. It was cut from the fcc crystal (a = 3.875 Å in PBEsol), with close-packed rows along x, and its lowest 32 atoms are held. The clean slab was relaxed in each semilocal method, also from one random shake, which found nothing lower by over 0.02 eV. No other reconstruction was tried, whatever the real face does.", "method": {"PBEsol": "Plane-wave PAW in the DFT code, with a cutoff of 510 eV (the middle of a smooth one), 3 × 3 k-points centred on Γ, Gaussian smearing of 0.15 eV extrapolated to zero, and a dipole correction. Sites and saddles were run without spin, unless a test of each found a lower magnetic state. Each site and saddle is converged to 0.03 eV/Å on DFT's own forces, and each saddle's DFT curvature along its path is negative or nearly zero, unless a doubt says otherwise. Forces had an SCF tolerance of 1e-6 eV an atom, which is looser than the default. Each energy had the default, and the program's search for lower electronic states. In a magnetic slab that search keeps the order of the slab's moments.", "r²SCAN+rVV10": "Converged in the same way at its own lattice constant (+0.4%), with a cutoff of 510 eV. PBEsol's points didn't give its barriers, so it had a search of its own, from those paths.", "RPBE": "Converged in the same way at its own lattice constant (+2.7%), with a cutoff of 510 eV. PBEsol's points didn't give its barriers, so it had a search of its own, from those paths.", "search": "The learned potential PET-MAD-S v1.6.0, corrected to this case's 9 PBEsol points, proposed the structures. From 5 unlike places it found 2 sites and traced 2 paths between sites. Exchange with the surface's atoms isn't covered. Every energy here is DFT's, but which sites a saddle joins, and the stability of each point in other directions, rest on that corrected potential.", "left_out": "The energies have no zero-point or thermal part, and no spin–orbit coupling. The cell is neutral, and the surface has no defects but those named."}, "known_errors": ["Against 87 measured barriers on flat faces, mostly of metals, r²SCAN+rVV10's median error is 26% (0.08 eV), more often too high than too low, which misses our mark of 20%. Between cases that share an adatom or a substrate and differ by over 0.1 eV, it has the right order in 169 of 186 pairs, with a mean error of 47% of the mean difference. The measurements have errors too, and those of different laboratories sometimes differ severalfold. On the 67 that all three have, the median errors are 25% in r²SCAN+rVV10, 26% in PBEsol and 19% in RPBE.", "Against 26 measured adsorption energies of metal atoms, nearly all on metals, r²SCAN+rVV10's median error is 26% (0.53 eV; always guessing the measured median gives 15%), and it binds too strongly in 21. That misses our mark of 10%.", "A harder search from other starts, begun on another potential, was made for 24 random cases of this sort. It changed none of 31 barriers by over 0.03 eV, and 2 more had a value in only one of the searches. Rearranged structures are only met by chance, and it met one over 0.1 eV below the usual search's lowest in 1 of those cases. In one its lowest site was 1.6 eV (20%) higher.", "In 15 random cases on flat metals, two more layers with a finer k-mesh and more vacuum changed barriers by a mean of 0.01 eV (2% of their mean size) and at most 0.03 eV, and adsorption energies by a mean of 0.04 eV (1% or less of their mean size) and at most 0.14 eV. In 1 case the larger cell gave no barrier. In one more the two cells' lowest sites were unlike structures, 2.8 eV apart.", "In 11 random cases on flat metals, a wider cell changed barriers by a mean of 0.01 eV (3% of their mean size) and at most 0.07 eV, and adsorption energies by a mean of 0.04 eV (1% of their mean size) and at most 0.11 eV. In one more the two cells' lowest sites were unlike structures, 1.1 eV apart."], "meanings": "An adsorption energy is from the clean slab and the free atom, and is negative where the atom binds. A barrier for hopping is the highest saddle on the lowest route that was found from the adatom's lowest site to a copy of it, less that site's energy. A structure counts as rearranged, and not as a site, if an atom of the slab has left its place, or if the adatom lies over 2 Å below where it would touch the slab from above (by covalent radii).", "doubts": ["Some of these results are doubtful; see the notes after them."], "energies_eV": {"barrier for hopping, in the easiest direction": {"PBEsol": 0.051, "r²SCAN+rVV10": 0.038, "RPBE": 0.033}, "adsorption energy": {"PBEsol": -3.047, "r²SCAN+rVV10": -2.901, "RPBE": -2.62}}, "agreement_between_methods": ["The barrier for hopping spans 0.018 eV among these 3 methods, or 44% of their mean size.", "The adsorption energy spans 0.427 eV among these 3 methods, or 15% of their mean size.", "They agree on the sign of each energy that more than one of them gives."], "rates_per_second": {"about": "At 25, 100, 250 and 400 °C, for crossing one copy of that saddle from the site that its barrier counts from, by transition-state theory with no tunnelling or recrossing. Every method takes PBEsol's prefactors, which treat the adatom alone, on a held slab, as a quantum harmonic oscillator. The prefactors haven't been checked against measurements, and an error of 0.1 eV in a barrier changes a rate 49-fold at 25 °C and 5.6-fold at 400 °C.", "hopping, in the easiest direction": {"prefactor": "2.5e11, 4.3e11, 7.3e11, 9.2e11 (from vibrations of 9.8, 10.0 and 17.6 THz at the site, and 34.9 and 36.0 THz across the saddle)", "note": "The barrier is under 3 kT from 25 °C in PBEsol, r²SCAN+rVV10 and RPBE. The motion is then no longer by separate hops, and the rate is only a scale.", "PBEsol": "3.5e10, 8.8e10, 2.3e11, 3.8e11", "r²SCAN+rVV10": "5.7e10, 1.3e11, 3.1e11, 4.8e11", "RPBE": "7.0e10, 1.5e11, 3.5e11, 5.2e11", "fastest_over_slowest": "2, 1.8, 1.5, 1.4"}}, "routes_in_PBEsol": {"barrier for hopping, in the easiest direction": "Routes of this height span the whole plane. On the corrected potential one of them has 2 moves, of 1.5 and 1.5 Å, and advances by (2.8, 0.0) Å."}, "sites_and_saddles_in_PBEsol": {"lowest site": {"place": "a fourfold hollow", "nearest_neighbours_A": "2 Pd at 1.96, 2 Pd at 1.97, 1 Pd at 2.33", "height_over_the_clean_slab's_outermost_atom_A": 0.4, "most_displaced_atom_of_the_slab": "Pd, by 0.03 Å", "adatom's_Bader_charge_e": -0.05, "adatom's_Hirshfeld_moment_muB": 0.0, "change_in_the_work_function_eV": 0.01, "atoms_around_the_adatom_A": "H 0.00 0.00 0.00; Pd 1.36 -1.36 -0.37; Pd 1.36 1.37 -0.37; Pd -1.37 -1.36 -0.37; Pd -1.37 1.37 -0.37; Pd -0.01 0.00 -2.33; Pd 2.74 0.00 -2.30; Pd -0.01 -2.74 -2.30; Pd -0.01 2.75 -2.30; Pd -2.75 0.00 -2.30"}, "saddle of the hop": {"energy_over_the_lowest_site_eV": 0.051, "place": "0.5 Å from a bridge", "nearest_neighbours_A": "2 Pd at 1.71", "height_over_the_clean_slab's_outermost_atom_A": 0.91, "most_displaced_atom_of_the_slab": "Pd, by 0.05 Å", "adatom's_Bader_charge_e": -0.05, "adatom's_Hirshfeld_moment_muB": 0.0, "change_in_the_work_function_eV": 0.03, "adatom's_rough_share_of_the_motion_along_the_path": 1.0, "atoms_around_the_adatom_A": "H 0.00 0.00 0.00; Pd -1.39 -0.50 -0.87; Pd 1.39 -0.50 -0.87; Pd -1.37 2.25 -0.91; Pd 1.37 2.25 -0.91; Pd 0.00 0.87 -2.82; Pd 0.00 -1.87 -2.81; Pd -1.37 -3.25 -0.91; Pd 1.38 -3.25 -0.91; Pd -2.74 0.87 -2.82; Pd 2.74 0.87 -2.82"}}, "in_the_other_searches": {"r²SCAN+rVV10": {"lowest site": {"place": "a bridge", "nearest_neighbours_A": "2 Pd at 1.70", "size_of_the_adatom's_moment_muB": 0.01}, "saddle of the easiest hop": {"place": "a fourfold hollow", "nearest_neighbours_A": "1 Pd at 1.85, 2 Pd at 1.97, 1 Pd at 2.14", "size_of_the_adatom's_moment_muB": 0.01}}, "RPBE": {"lowest site": {"place": "a bridge", "nearest_neighbours_A": "2 Pd at 1.71", "size_of_the_adatom's_moment_muB": 0.0}, "saddle of the easiest hop": {"place": "a fourfold hollow", "nearest_neighbours_A": "1 Pd at 1.87, 2 Pd at 1.99, 1 Pd at 2.16", "size_of_the_adatom's_moment_muB": 0.0}}}, "clean_surface": {"work_function_eV": {"PBEsol": 5.24, "r²SCAN+rVV10": 5.14, "RPBE": 4.89}, "top_layer's_d_band_centre_from_the_Fermi_level_eV": {"PBEsol": {"Pd": -1.73}}, "largest_Hirshfeld_moment_of_an_atom_muB": {"PBEsol": 0.0, "r²SCAN+rVV10": 0.47, "RPBE": 0.32}}, "free_atom": {"moment_muB": {"PBEsol": 1.0, "r²SCAN+rVV10": 1.0, "RPBE": 1.0}}, "notes_on_the_results": {"doubts": ["At the saddle of the hop the curvature along the estimated path is +0.12 eV/Å² in r²SCAN+rVV10 and +0.11 eV/Å² in RPBE, so it may be a shallow dip beside a slightly higher saddle.", "The clean slab is magnetic in r²SCAN+rVV10 (up to 0.47 μB on an atom) and RPBE (up to 0.32 μB on an atom), but not in PBEsol. That magnetism may be an error of the functional, which its values then carry."]}, "run_times": ["r²SCAN+rVV10 relaxation of a bulk metal in the DFT code (1 atoms): 9 s on 8 vCPUs (AMD EPYC).", "r²SCAN+rVV10 relaxation of a clean slab (80 atoms): 1,175 s on 16 vCPUs (AMD EPYC).", "PBEsol relaxation of a bulk metal in the DFT code (1 atoms): 7 s on 8 vCPUs (AMD EPYC).", "PBEsol relaxation of a clean slab, 2 runs (80 atoms): 53 to 284 s each on 16 vCPUs (AMD EPYC).", "search for sites and paths on the learned potential PET-MAD-S v1.6.0 (81 atoms): 72 s on 8 vCPUs (AMD EPYC).", "PBEsol single points that steer the search in the DFT code (81 atoms): 16 s on one H100.", "search for sites and paths on the learned potential PET-MAD-S v1.6.0, corrected to the DFT points so far, 7 runs (81 atoms): 95 to 308 s each on 8 vCPUs (AMD EPYC, Intel Xeon).", "PBEsol points that settle a minimum, and its search for lower states, in the DFT code, 2 runs (81 atoms): 35 to 36 s each on one H100.", "PBEsol points that settle a saddle, and its search for lower states, in the DFT code (81 atoms): 45 s on one H100.", "PBEsol single point of a clean slab, with the search for lower states, in the DFT code (80 atoms): 26 s on one H100.", "PBEsol states of a free atom in the DFT code (1 atoms): 8 s on 8 vCPUs (AMD EPYC).", "PBEsol single points for the adatom's vibrations in the DFT code, 2 runs (81 atoms): 29 to 38 s each on one H100.", "r²SCAN+rVV10 single point of a clean slab, with the search for lower states, in the DFT code (80 atoms): 746 s on 16 vCPUs (Intel Xeon).", "r²SCAN+rVV10 states of a free atom in the DFT code (1 atoms): 43 s on 8 vCPUs (AMD EPYC).", "r²SCAN+rVV10 points that settle a minimum, and its search for lower states, in the DFT code, 2 runs (81 atoms): 46 to 65 s each on one H100.", "r²SCAN+rVV10 points that settle a saddle, and its search for lower states, in the DFT code, 2 runs (81 atoms): 75 to 116 s each on one H100.", "r²SCAN+rVV10 single points that steer the search in the DFT code (81 atoms): 17 s on one H100.", "RPBE relaxation of a bulk metal in the DFT code (1 atoms): 12 s on 8 vCPUs (AMD EPYC).", "RPBE relaxation of a clean slab, 2 runs (80 atoms): 61 to 484 s each on 16 vCPUs (AMD EPYC).", "RPBE single point of a clean slab, with the search for lower states, in the DFT code (80 atoms): 33 s on one H100.", "RPBE states of a free atom in the DFT code (1 atoms): 10 s on 8 vCPUs (AMD EPYC).", "RPBE points that settle a minimum, and its search for lower states, in the DFT code, 2 runs (81 atoms): 39 to 54 s each on one H100.", "RPBE points that settle a saddle, and its search for lower states, in the DFT code, 2 runs (81 atoms): 62 to 86 s each on one H100.", "RPBE single points that steer the search in the DFT code (81 atoms): 13 s on one H100."]}